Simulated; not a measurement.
{"material": "amorphous Si₆₁Y₃₉ oxynitride with 29% N", "nominal_atomic_percent": {"N": 17.74, "O": 43.44, "Si": 23.68, "Y": 15.14}, "how_its_cells_were_made": "The learned potential PET-MAD-S 1.6 cooled 6 melts of about 99 atoms (starting temperature 3400 to 4300 K) at 76 to 96 K/ps, with its pressure corrected to DFT's, to 45% of their starting temperature, and then to 300 K in a few ps. VASP, in r²SCAN+rVV10 without spin, then relaxed each glass's atoms and volume at 0 K. Springs kept the hot anions from pairing. So fast a quench leaves more disorder than a real glass has, and the composition may really crystallise or unmix.", "cell": "Number 3 of 6. One cell's values scatter about the glass's.", "atoms_in_the_cell": {"N": 17, "O": 43, "Si": 23, "Y": 15}, "structure": {"method": "A learned potential's quench, last relaxed in r²SCAN+rVV10 by our DFT code.", "cubic_cell_side_angstrom": 10.768, "positions_angstrom": {"N": [[1.62, 2.15, 0.81], [10.73, 10.17, 4.11], [1.81, 5.59, 4.12], [4.29, 4.32, 3.83], [1.2, 5.42, 7.54], [1.48, 0.38, 9.34], [2.74, 4.54, 1.43], [8.07, 3.45, 7.81], [2.09, 8.48, 4.91], [10.28, 2.56, 9.92], [0.83, 9.17, 7.35], [7.85, 9.75, 8.61], [1.93, 3.13, 8.79], [2.2, 0.29, 6.57], [10.25, 7.44, 5.23], [4.0, 2.04, 2.19], [8.84, 7.1, 7.92]], "O": [[9.95, 8.73, 9.82], [1.52, 1.75, 4.19], [8.37, 4.64, 1.03], [8.1, 0.14, 3.6], [9.58, 1.77, 4.81], [4.02, 2.47, 10.39], [6.05, 4.84, 5.88], [7.83, 7.65, 10.55], [10.74, 3.57, 3.08], [3.43, 6.83, 2.83], [3.39, 2.5, 5.99], [0.81, 9.92, 0.98], [8.22, 4.19, 3.6], [4.03, 6.48, 5.33], [6.15, 6.23, 3.57], [6.03, 2.23, 4.17], [8.33, 2.12, 1.86], [7.09, 1.53, 9.73], [5.45, 2.89, 8.04], [3.57, 0.26, 4.3], [8.9, 5.26, 6.03], [7.56, 7.4, 5.48], [7.12, 1.17, 7.04], [6.16, 3.71, 1.98], [4.68, 10.48, 8.81], [3.6, 8.76, 7.05], [3.57, 5.56, 8.86], [8.51, 10.18, 5.89], [10.65, 6.2, 1.36], [0.57, 7.89, 2.89], [3.26, 10.33, 0.59], [1.22, 5.52, 10.13], [8.75, 10.45, 1.02], [10.34, 1.01, 7.6], [6.09, 5.56, 9.69], [5.29, 7.73, 8.57], [5.98, 9.65, 6.65], [6.16, 8.77, 3.66], [4.45, 6.93, 0.29], [8.28, 7.34, 2.77], [0.48, 3.47, 5.72], [1.98, 8.36, 9.99], [6.31, 0.33, 1.94]], "Si": [[4.74, 6.48, 9.55], [9.01, 6.91, 6.18], [1.13, 2.04, 9.94], [7.45, 10.32, 7.12], [5.21, 5.49, 4.69], [2.7, 1.23, 5.26], [2.04, 4.85, 8.88], [3.15, 2.91, 0.97], [1.9, 9.9, 10.52], [3.02, 5.09, 2.96], [7.12, 7.54, 3.91], [4.91, 9.18, 7.87], [7.8, 3.63, 2.14], [0.39, 8.57, 4.37], [7.89, 0.56, 2.04], [2.22, 9.29, 6.41], [2.76, 7.04, 4.35], [5.08, 2.97, 3.05], [8.48, 8.29, 9.16], [9.36, 0.1, 4.68], [0.86, 0.05, 7.72], [6.92, 2.31, 8.31], [0.16, 2.66, 4.38]], "Y": [[0.47, 7.35, 8.5], [2.42, 4.51, 5.98], [5.16, 0.7, 0.15], [10.19, 5.83, 3.57], [3.66, 1.77, 8.17], [7.12, 5.43, 7.78], [2.12, 6.86, 0.91], [9.18, 0.57, 9.76], [10.34, 3.47, 7.78], [5.74, 10.72, 4.19], [2.06, 0.44, 2.35], [6.72, 6.23, 0.97], [10.75, 4.07, 0.84], [9.78, 8.41, 1.3], [7.65, 3.25, 5.46]]}}, "density": {"method": "The volume that VASP's r²SCAN+rVV10 gave after the learned potential's quench.", "known_error": "It was 4% from the measured density (root mean square) in 45 oxide glasses and dense films.", "g_per_cm3": 3.86}, "thermal_conductivity": {"method": "Calculated by the harmonic theory of Allen and Feldman, in r²SCAN+rVV10 without spin, by our plane-wave PAW DFT code. That relaxed the cell's atoms again at its volume, to 0.003 eV/Å, and found its force constants by perturbation theory, at 500 eV and Γ. They were interpolated to 4×4×4 wavevectors, with the long-ranged forces of the Born charges. A mode's diffusivity sums its couplings to the others by the heat flux, and we gave that sum's delta function a Gaussian's standard deviation of 1.4 meV, which is four spacings of the lower half of the modes. The modes have Bose–Einstein statistics, and the structure is frozen at every temperature. Anharmonicity, the long free paths of sound waves, any electrons' heat and a film's interfaces are left out.", "known_error": "It usually reads low, and it failed its check on films. For about 55 bulk oxide glasses at room temperature, it gave a median 0.8 of the measured value, and 0.65 to 1.1 for eight in ten. About a quarter of those were measured as diffusivities, which we multiplied by our own heat capacities. For 19 oxide and nitride films the median was 0.8 too, but that range was 0.5 to 1.6, and it predicted the changes between one laboratory's films no better than assuming none. In–Zn and In–Ga–Zn oxides read 0.45 to 0.75, and no oxide of Hf or Zr could be checked. Other temperatures are nearly unchecked, and the cold values can be much lower still, as Si₃N₄'s was at 100 K.", "at_300_k_w_per_m_k": 0.779, "along_x_y_and_z_at_300_k_w_per_m_k": [0.781, 0.805, 0.749], "by_temperature_w_per_m_k": {"100 K": 0.382, "150 K": 0.533, "200 K": 0.641, "250 K": 0.72, "300 K": 0.779, "400 K": 0.857, "500 K": 0.905, "600 K": 0.936}}, "dielectric_response": {"method": "Perturbation theory in r²SCAN+rVV10 by our DFT code, on a shifted 2×2×2 mesh, with the ions' part from the harmonic modes at Γ. One soft mode can dominate that part in a cell.", "known_error": "These weren't themselves checked against measurements. In 356 oxide cells both constants were a median 2% above those of a method in VASP, whose static constant erred by about 25% against measured oxides. That one was 1.6 to 1.8 times too high for five of nine films with much La or Zr, and only 0.4 to 0.6 of the four highest measured constants, those of Nb₂O₅, SrTa₂O₆, LaLuO₃ and a bismuth borate.", "electronic_dielectric_constant": 3.51, "static_dielectric_constant": 11.7, "mean_born_charges_e": {"N": -2.43, "O": -2.03, "Si": 3.18, "Y": 3.7}}, "run_times": ["r²SCAN+rVV10 relaxation, perturbation theory with a field and Allen–Feldman sums in our DFT code (98 atoms): 431 s on 16 vCPUs (AMD EPYC)."]}